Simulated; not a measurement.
{"formula": "C14H10Cl2N2O", "space_group": "P-1", "property": "electric field gradients and quadrupole couplings", "method": {"name": "r²SCAN+rVV10", "program": "dft", "known_error": "In our tests on 74 crystals, 83 quadrupole couplings of various elements lay typically 10% from the measured ones, and within 25% four times in five, though small ones can be far off."}, "notes": ["The gradients are for atoms at rest. Vzz is the tensor's principal value of largest size. A coupling is the size of eQVzz/h, for the isotope's tabulated quadrupole moment Q (Stone, IAEA, INDC(NDS)-0833, 2021). A site's number counts its element's sites in the structure's order.", "Our tests had no ²H, and no ¹⁴N in a molecule. Where water or a CH₃, NH₃ or NH₄ group turns, a measured coupling is an average, and can be far smaller.", "The remaining notes are on the crystal's structure and ground state.", "In a crystal of molecules, the gap in r²SCAN+rVV10 was typically 35 to 45% narrower than by G₀W₀ in our tests."], "caution": "Some of these results are doubtful; see the notes after them.", "values": {"sites": {"C1": {"Vzz_1e21_V_per_m2": 2.97, "asymmetry": 0.1}, "C2": {"Vzz_1e21_V_per_m2": 2.75, "asymmetry": 0.14}, "C3": {"Vzz_1e21_V_per_m2": 2.56, "asymmetry": 0.22}, "C4": {"Vzz_1e21_V_per_m2": 3.06, "asymmetry": 0.07}, "C5": {"Vzz_1e21_V_per_m2": -2.7, "asymmetry": 0.58}, "C6": {"Vzz_1e21_V_per_m2": 2.74, "asymmetry": 0.21}, "C7": {"Vzz_1e21_V_per_m2": -3.33, "asymmetry": 0.84}, "C8": {"Vzz_1e21_V_per_m2": 2.88, "asymmetry": 0.29}, "C9": {"Vzz_1e21_V_per_m2": 2.57, "asymmetry": 0.34}, "C10": {"Vzz_1e21_V_per_m2": 1.16, "asymmetry": 0.5}, "C11": {"Vzz_1e21_V_per_m2": 3.49, "asymmetry": 0.24}, "C12": {"Vzz_1e21_V_per_m2": 2.46, "asymmetry": 0.32}, "C13": {"Vzz_1e21_V_per_m2": -3.17, "asymmetry": 0.69}, "C14": {"Vzz_1e21_V_per_m2": 3.2, "asymmetry": 0.03}, "H1": {"Vzz_1e21_V_per_m2": 2.91, "asymmetry": 0.07, "isotope": "2H", "quadrupole_coupling_size_MHz": 0.201, "highest_NQR_line_MHz": 0.154}, "H2": {"Vzz_1e21_V_per_m2": 2.87, "asymmetry": 0.07, "isotope": "2H", "quadrupole_coupling_size_MHz": 0.198, "highest_NQR_line_MHz": 0.152}, "H3": {"Vzz_1e21_V_per_m2": 2.88, "asymmetry": 0.06, "isotope": "2H", "quadrupole_coupling_size_MHz": 0.199, "highest_NQR_line_MHz": 0.152}, "H4": {"Vzz_1e21_V_per_m2": 2.85, "asymmetry": 0.05, "isotope": "2H", "quadrupole_coupling_size_MHz": 0.197, "highest_NQR_line_MHz": 0.15}, "H5": {"Vzz_1e21_V_per_m2": 3.64, "asymmetry": 0.14, "isotope": "2H", "quadrupole_coupling_size_MHz": 0.251, "highest_NQR_line_MHz": 0.197}, "H6": {"Vzz_1e21_V_per_m2": 2.87, "asymmetry": 0.06, "isotope": "2H", "quadrupole_coupling_size_MHz": 0.198, "highest_NQR_line_MHz": 0.151}, "H7": {"Vzz_1e21_V_per_m2": 2.88, "asymmetry": 0.07, "isotope": "2H", "quadrupole_coupling_size_MHz": 0.199, "highest_NQR_line_MHz": 0.153}, "H8": {"Vzz_1e21_V_per_m2": 2.84, "asymmetry": 0.06, "isotope": "2H", "quadrupole_coupling_size_MHz": 0.196, "highest_NQR_line_MHz": 0.15}, "H9": {"Vzz_1e21_V_per_m2": 2.95, "asymmetry": 0.17, "isotope": "2H", "quadrupole_coupling_size_MHz": 0.204, "highest_NQR_line_MHz": 0.162}, "H10": {"Vzz_1e21_V_per_m2": 2.87, "asymmetry": 0.05, "isotope": "2H", "quadrupole_coupling_size_MHz": 0.198, "highest_NQR_line_MHz": 0.151}, "O": {"Vzz_1e21_V_per_m2": -14.3, "asymmetry": 0.36, "isotope": "17O", "quadrupole_coupling_size_MHz": 8.86, "highest_NQR_line_MHz": 2.59}, "N1": {"Vzz_1e21_V_per_m2": -9.45, "asymmetry": 0.36, "isotope": "14N", "quadrupole_coupling_size_MHz": 4.67, "highest_NQR_line_MHz": 3.92}, "N2": {"Vzz_1e21_V_per_m2": -6.14, "asymmetry": 0.28, "isotope": "14N", "quadrupole_coupling_size_MHz": 3.04, "highest_NQR_line_MHz": 2.49}, "Cl1": {"Vzz_1e21_V_per_m2": 34.7, "asymmetry": 0.11, "Vzz_axis": "towards a neighbouring C", "isotope": "35Cl", "quadrupole_coupling_size_MHz": 68.5, "highest_NQR_line_MHz": 34.3}, "Cl2": {"Vzz_1e21_V_per_m2": 35.5, "asymmetry": 0.13, "Vzz_axis": "towards a neighbouring C", "isotope": "35Cl", "quadrupole_coupling_size_MHz": 70.1, "highest_NQR_line_MHz": 35.1}}}, "structure": {"cell": {"a": 7.68, "b": 9.11, "c": 9.741, "alpha": 102.77, "beta": 91.03, "gamma": 102.98}, "sites": [["C", "2i", 0.0162, 0.1739, 0.1881], ["C", "2i", 0.0146, 0.6819, 0.7506], ["C", "2i", 0.0571, 0.9543, 0.759], ["C", "2i", 0.1167, 0.6659, 0.6338], ["C", "2i", 0.1605, 0.9383, 0.6423], ["C", "2i", 0.1868, 0.7925, 0.5777], ["C", "2i", 0.3289, 0.3103, 0.9165], ["C", "2i", 0.3324, 0.1879, 0.6597], ["C", "2i", 0.3926, 0.3443, 0.0565], ["C", "2i", 0.3973, 0.2143, 0.8101], ["C", "2i", 0.4043, 0.3207, 0.5907], ["C", "2i", 0.4013, 0.8196, 0.0098], ["C", "2i", 0.4657, 0.8487, 0.1496], ["C", "2i", 0.4726, 0.7224, 0.9074], ["H", "2i", 0.0428, 0.4177, 0.2075], ["H", "2i", 0.03, 0.0659, 0.8045], ["H", "2i", 0.0987, 0.1607, 0.0991], ["H", "2i", 0.141, 0.5538, 0.5852], ["H", "2i", 0.2117, 0.2299, 0.4306], ["H", "2i", 0.2643, 0.7804, 0.4857], ["H", "2i", 0.2951, 0.8707, 0.9823], ["H", "2i", 0.3408, 0.4233, 0.1359], ["H", "2i", 0.3619, 0.405, 0.4194], ["H", "2i", 0.4215, 0.6969, 0.7983], ["O", "2i", 0.4624, 0.5781, 0.3524], ["N", "2i", 0.2318, 0.0649, 0.5843], ["N", "2i", 0.318, 0.3181, 0.4705], ["Cl", "2i", 0.1539, 0.3871, 0.8716], ["Cl", "2i", 0.3713, 0.9636, 0.2789]], "relaxed_in": "r²SCAN+rVV10", "starting_structure": "a measured one from the Crystallography Open Database"}, "ground_state": {"method": "r²SCAN+rVV10", "program": "dft", "energy_above_hull_meV_per_atom": 317, "magnetic_order": "none"}, "notes_on_the_results": {"notes": ["By Löwdin's projections, Cl1's p orbital along the axis of Vzz holds 1.28 electrons, and the two across it 1.93 each on average; Cl2's p orbital along the axis of Vzz holds 1.26 electrons, and the two across it 1.93 each on average. These counts move charge from anions to cations, so they compare only between sites with like neighbours, and to about 0.03 electron. In our tests such counts followed large changes of a gradient, but not always those of about 10%.", "Where the asymmetry is near 1, Vzz's sign and axis say little.", "The remaining notes are on the crystal's structure and ground state.", "Its volume ends 6% smaller than in the measured structure from which it began. The calculation leaves out thermal and zero-point expansion."]}, "run_times": {"this_property": ["r²SCAN+rVV10 single point with electric field gradients (58 atoms, 60 k-points): 22 s on 16 vCPUs (AMD EPYC).", "r²SCAN+rVV10 single point (58 atoms, 60 k-points): 34 s on 16 vCPUs (AMD EPYC).", "Together these used 15 vCPU-minutes."]}}